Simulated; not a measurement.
{"material": "amorphous SiO₂/largely crystalline HfO₂ with an oxide layer of 50% Al and 50% Sc", "family": "dipole layers between amorphous silica and largely crystalline hafnia", "design": {"dopant": "Sc", "codopant": "Al", "share": 50}, "added_cations_1e14_per_cm2": {"Al": 3.63, "Sc": 3.63}, "method": "Learned potentials made this structure. NEP89 quenched the two films, and PET-MAD relaxed them, and then, with every mass set to 25 u, melted the middle of the stack at 5000 K, held it at 3200 K for 4.5 ps, cooled it to 1400 K in 9 ps and then to 100 K, and relaxed it. r²SCAN at 500 eV (PAW, Γ point, dipole correction) then relaxed it for up to 12 steps, towards 0.12 eV/Å. Atoms tagged 0 stayed where the potentials put them, and those tagged 2 moved as one body. The undoped stacks' and crystalline oxides' values were calculated beforehand in the DFT code, with the same PAW files. A threshold shift is the vacuum step of a blank, which is the same stack with a layer of HfO₂, less this stack's.", "check_against_measurements": "This method missed its check: for six elements, differences between mean shifts were 0.32 V off, where 0.25 was allowed and predicting no change gives 0.44. That supports a large change's direction, and not its size. The other quantities are unchecked. Measured with Al alone, in other stacks: +40 mV for each 10¹⁴/cm² (Suarez-Segovia et al., IEEE Electron Device Letters), and +0.12 V for 0.56 nm of its oxide (Zheng et al., IEEE Transactions on Electron Devices, 2022). Measured with Sc alone, in other stacks: −0.05 V for a whole film of its oxide, with fixed charge taken out (Adachi et al., ECS Transactions 11(4), 157, 2007).", "limits": "There is no silicon channel, gate metal or fixed charge, and the layer was put at the interface by hand. The potentials have no explicit long-range electrostatics. PET-MAD's energies favour large dipoles more than r²SCAN's do, so it probably exaggerates differences between layers. The slab's free faces can set its gap. The melt's height is fixed by an assumed volume for each oxide, which the added thickness mostly repeats.", "note": "This is one small glass. Its step scatters from glass to glass by 0.6 to 1.2 V, depending on the layer, so only the mean of many is a prediction. A state's shares are as the DFT code divides it among the atoms, and another division would give other shares.", "zero_of_the_shifts": "The blank only adds HfO₂ to HfO₂, which should shift nothing, yet its vacuum step lies 0.26 ± 0.05 V from that of the stack with no layer, for an unknown cause. So the zero of these shifts is unsure by about that much, and those from the blank were mostly more negative than the measured ones. This layer's mean shift is negative from the blank and positive from the stack with no layer, so the calculation doesn't show which way it moves a threshold.", "threshold_shift_of_all_cells_V": {"mean": -0.108, "standard_error": 0.071, "cells": 127, "mean_from_the_stack_with_no_layer": 0.156}, "r2SCAN": {"vacuum_step_hafnia_less_silica_eV": -0.219, "slab_gap_eV": 3.513, "highest_filled_state_shares": {"Si": 0.0, "O": 0.96, "Hf": 0.04, "Al": 0.0, "Sc": 0.0}, "lowest_empty_state_shares": {"Si": 0.03, "O": 0.29, "Hf": 0.01, "Al": 0.01, "Sc": 0.66}, "threshold_shift_V": -1.576, "largest_force_left_eV_per_angstrom": 0.114, "dopants": {"Al": {"effective_coordination_number": 4.37, "oxygen_bond_angstrom": 1.808, "share_of_its_oxygens_on_Si": 0.06, "share_of_its_oxygens_on_Hf": 0.81}, "Sc": {"effective_coordination_number": 4.27, "oxygen_bond_angstrom": 2.046, "share_of_its_oxygens_on_Si": 0.31, "share_of_its_oxygens_on_Hf": 0.69}}, "Si_O_Si_bridges": 44, "oxygens_on_one_Si": 8, "O_O_bonds": 0}, "structure_from_the_learned_potentials": {"cell_angstrom": [10.5, 10.5, 28.0], "elements": "Si O O Si O O Si O O O O O O O O O O O Si Si O Si O O O O Si Si O O Si O O Si Si O Si O Si Si O O O O Si Si O O O O O O O Si Si O O O Si Si Si O O Si O O O Si O O O Si O O O O Hf O O O O Hf O O O O Hf O O O O O O Hf O Hf O O Hf O O O O Hf Hf Hf Hf Hf O Hf Hf Hf Hf O Hf Hf Hf O Hf O O O O Hf O Hf O O O O O O O O O O Hf O O Hf O Hf O O O O Al O Sc O O Al O Sc O O O O O Al Sc O Al Sc", "tags": "00100110100011011001000010011011101100100111100001101101110010010111010111121121111211222212122221221222112121112122112211122111221212221122211211111111111111111111", "positions_angstrom": [[9.808, 4.388, 5.824], [6.827, 3.411, 7.618], [8.56, 5.3, 11.973], [0.954, 9.727, 6.272], [6.502, 7.398, 5.276], [5.061, 7.15, 9.6], [2.963, 4.519, 9.0], [2.878, 5.903, 8.18], [7.861, 7.326, 9.655], [0.759, 0.532, 5.286], [5.803, 4.938, 5.828], [9.678, 7.114, 7.28], [5.489, 4.029, 16.581], [4.507, 1.553, 11.519], [9.866, 4.404, 7.439], [2.878, 8.284, 9.035], [10.34, 0.875, 11.631], [4.779, 7.23, 7.113], [6.358, 0.833, 6.26], [8.122, 9.289, 13.255], [8.28, 4.0, 5.43], [10.03, 7.358, 5.717], [0.396, 3.266, 5.332], [7.738, 0.859, 7.159], [6.34, 4.986, 9.762], [0.888, 8.255, 5.591], [6.811, 3.658, 6.022], [9.837, 10.069, 10.76], [2.968, 10.027, 11.124], [4.859, 0.7, 6.976], [0.012, 3.914, 8.81], [2.712, 7.542, 11.547], [5.962, 3.618, 12.383], [3.263, 0.778, 7.41], [5.894, 3.681, 8.909], [2.894, 4.985, 10.597], [3.914, 7.117, 8.456], [10.159, 9.804, 7.294], [6.006, 2.23, 11.484], [6.037, 6.415, 6.471], [4.265, 3.652, 8.437], [0.617, 6.17, 11.739], [6.199, 2.453, 9.891], [1.614, 3.749, 8.642], [2.221, 5.988, 11.729], [0.844, 1.93, 6.137], [7.196, 6.24, 7.63], [6.655, 10.052, 5.279], [10.175, 5.834, 5.15], [2.053, 2.087, 11.108], [10.025, 5.068, 9.818], [2.39, 1.992, 6.7], [0.65, 9.111, 10.403], [3.243, 1.047, 10.649], [7.415, 8.677, 5.673], [8.833, 9.347, 11.782], [10.187, 2.572, 9.69], [3.278, 0.994, 9.026], [9.21, 0.554, 7.806], [8.287, 7.394, 8.048], [0.429, 2.266, 11.092], [6.299, 2.237, 5.415], [8.869, 8.301, 5.029], [2.25, 8.725, 10.477], [10.222, 1.77, 7.336], [6.231, 6.692, 11.823], [7.212, 1.381, 12.077], [6.454, 6.563, 10.204], [7.6, 8.695, 7.315], [9.118, 0.124, 9.393], [2.43, 9.941, 6.94], [10.013, 5.042, 11.44], [3.185, 2.414, 17.967], [9.788, 5.359, 19.298], [6.11, 5.212, 19.293], [6.251, 8.877, 22.96], [6.942, 5.171, 13.089], [2.704, 10.421, 19.329], [2.752, 8.879, 22.962], [8.174, 3.803, 17.504], [3.286, 1.721, 14.771], [9.546, 7.5, 15.525], [4.495, 9.576, 14.831], [4.497, 6.474, 20.958], [0.136, 3.582, 12.026], [4.424, 8.722, 17.815], [4.496, 2.476, 22.534], [9.749, 6.438, 22.919], [0.999, 9.198, 21.149], [2.749, 3.625, 22.971], [2.492, 10.152, 16.718], [6.247, 1.183, 22.905], [5.735, 2.471, 18.692], [2.75, 10.314, 21.428], [0.991, 1.228, 20.949], [6.251, 10.314, 21.432], [4.495, 1.223, 20.948], [2.82, 5.083, 19.307], [9.75, 10.318, 21.435], [9.751, 8.881, 22.966], [0.254, 0.701, 16.976], [4.5, 9.196, 21.143], [8.0, 1.227, 20.952], [4.501, 7.73, 22.538], [1.093, 9.812, 18.312], [7.954, 9.522, 18.564], [0.997, 2.476, 22.539], [1.749, 6.113, 15.184], [6.244, 3.625, 22.962], [1.13, 6.007, 18.77], [6.778, 2.365, 16.842], [9.562, 4.139, 15.81], [8.002, 7.73, 22.539], [4.496, 6.061, 17.546], [6.247, 5.065, 21.438], [2.748, 5.065, 21.444], [5.136, 7.284, 18.928], [6.233, 1.786, 14.837], [1.0, 7.732, 22.544], [9.747, 1.186, 22.909], [8.089, 4.083, 14.379], [0.932, 5.32, 16.921], [7.801, 0.63, 17.384], [9.749, 5.068, 21.445], [8.002, 6.476, 20.957], [4.492, 0.742, 18.675], [7.093, 7.58, 18.494], [6.171, 10.167, 19.329], [8.0, 3.95, 21.152], [8.003, 9.199, 21.146], [9.037, 9.069, 16.747], [2.75, 6.437, 22.915], [9.757, 9.927, 19.29], [2.745, 1.183, 22.9], [0.998, 3.952, 21.157], [6.252, 6.434, 22.909], [7.991, 5.566, 18.494], [8.697, 6.079, 16.67], [4.495, 3.947, 21.146], [7.997, 2.479, 22.539], [9.747, 3.627, 22.971], [4.45, 4.007, 18.361], [5.138, 0.858, 16.82], [0.995, 6.479, 20.961], [6.514, 9.224, 13.165], [2.538, 5.4, 13.202], [4.775, 0.808, 15.101], [8.53, 7.857, 13.917], [7.887, 1.972, 13.841], [0.961, 7.921, 15.379], [10.328, 5.666, 14.626], [9.155, 0.393, 16.168], [8.84, 2.133, 15.685], [2.501, 3.395, 14.068], [5.796, 6.18, 14.495], [0.927, 3.104, 15.24], [3.234, 4.614, 15.448], [3.593, 7.238, 15.385], [1.295, 7.869, 18.267], [3.605, 8.856, 16.229], [1.997, 1.662, 16.44], [8.651, 10.485, 14.306], [4.686, 5.59, 15.807], [5.143, 7.994, 13.635]]}, "structure_after_r2SCAN": {"cell_angstrom": [10.5, 10.5, 28.0], "elements": "Si O O Si O O Si O O O O O O O O O O O Si Si O Si O O O O Si Si O O Si O O Si Si O Si O Si Si O O O O Si Si O O O O O O O Si Si O O O Si Si Si O O Si O O O Si O O O Si O O O O Hf O O O O Hf O O O O Hf O O O O O O Hf O Hf O O Hf O O O O Hf Hf Hf Hf Hf O Hf Hf Hf Hf O Hf Hf Hf O Hf O O O O Hf O Hf O O O O O O O O O O Hf O O Hf O Hf O O O O Al O Sc O O Al O Sc O O O O O Al Sc O Al Sc", "tags": "00100110100011011001000010011011101100100111100001101101110010010111010111121121111211222212122221221222112121112122112211122111221212221122211211111111111111111111", "positions_angstrom": [[9.808, 4.388, 5.824], [6.827, 3.411, 7.618], [8.566, 5.178, 11.786], [0.954, 9.727, 6.272], [6.502, 7.398, 5.276], [5.065, 7.085, 9.608], [2.948, 4.485, 8.927], [2.878, 5.903, 8.18], [7.856, 7.289, 9.651], [0.759, 0.532, 5.286], [5.803, 4.938, 5.828], [9.678, 7.114, 7.28], [5.738, 3.561, 16.353], [4.569, 1.354, 11.5], [9.866, 4.404, 7.439], [2.922, 8.311, 8.973], [10.345, 0.781, 11.594], [4.779, 7.23, 7.113], [6.358, 0.833, 6.26], [8.318, 8.916, 13.118], [8.28, 4.0, 5.43], [10.03, 7.358, 5.717], [0.396, 3.266, 5.332], [7.738, 0.859, 7.159], [6.369, 4.916, 9.748], [0.888, 8.255, 5.591], [6.811, 3.658, 6.022], [9.879, 9.985, 10.678], [2.96, 9.926, 11.114], [4.859, 0.7, 6.976], [0.066, 3.85, 8.767], [2.699, 7.409, 11.411], [5.894, 3.442, 12.306], [3.263, 0.778, 7.41], [5.879, 3.639, 8.899], [2.836, 4.85, 10.517], [3.914, 7.117, 8.456], [10.159, 9.804, 7.294], [6.046, 2.08, 11.404], [6.037, 6.415, 6.471], [4.265, 3.652, 8.437], [0.646, 6.07, 11.79], [6.134, 2.36, 9.811], [1.644, 3.696, 8.477], [2.242, 5.86, 11.667], [0.844, 1.93, 6.137], [7.196, 6.24, 7.63], [6.655, 10.052, 5.279], [10.175, 5.834, 5.15], [2.107, 1.985, 11.189], [10.177, 5.003, 9.801], [2.39, 1.992, 6.7], [0.687, 9.071, 10.254], [3.27, 0.933, 10.652], [7.415, 8.677, 5.673], [8.958, 9.112, 11.636], [10.307, 2.493, 9.656], [3.264, 0.964, 9.03], [9.21, 0.554, 7.806], [8.287, 7.394, 8.048], [0.476, 2.177, 11.088], [6.299, 2.237, 5.415], [8.869, 8.301, 5.029], [2.261, 8.647, 10.421], [10.222, 1.77, 7.336], [6.254, 6.498, 11.824], [7.339, 1.285, 11.858], [6.467, 6.483, 10.199], [7.6, 8.695, 7.315], [9.106, 0.098, 9.373], [2.43, 9.941, 6.94], [10.07, 4.94, 11.421], [3.467, 1.84, 17.674], [10.072, 4.747, 19.0], [6.396, 4.647, 18.998], [6.527, 8.207, 22.639], [7.095, 4.82, 13.023], [2.984, 9.79, 19.036], [3.029, 8.21, 22.641], [8.432, 3.341, 17.208], [3.61, 1.296, 14.527], [9.777, 7.039, 15.26], [4.675, 9.137, 14.581], [4.774, 5.804, 20.637], [0.129, 3.471, 11.996], [4.71, 8.236, 17.544], [4.772, 1.806, 22.213], [10.025, 5.768, 22.598], [1.275, 8.529, 20.828], [3.025, 2.955, 22.65], [2.78, 9.683, 16.469], [6.523, 0.513, 22.584], [5.995, 1.911, 18.424], [3.026, 9.644, 21.108], [1.268, 0.558, 20.628], [6.527, 9.644, 21.111], [4.771, 0.554, 20.627], [3.039, 4.421, 19.007], [10.027, 9.648, 21.114], [10.027, 8.212, 22.646], [0.537, 0.191, 16.71], [4.776, 8.527, 20.822], [8.276, 0.557, 20.632], [4.777, 7.06, 22.218], [1.374, 9.255, 18.008], [8.226, 9.02, 18.254], [1.273, 1.806, 22.218], [1.993, 5.659, 15.0], [6.52, 2.955, 22.641], [1.397, 5.427, 18.501], [7.046, 1.889, 16.614], [9.869, 3.697, 15.584], [8.278, 7.06, 22.218], [4.69, 5.574, 17.385], [6.524, 4.395, 21.117], [3.024, 4.396, 21.123], [5.419, 6.814, 18.696], [6.552, 1.344, 14.597], [1.276, 7.062, 22.223], [10.024, 0.516, 22.588], [8.323, 3.655, 14.104], [1.145, 4.706, 16.653], [8.123, 0.198, 17.156], [10.026, 4.398, 21.124], [8.279, 5.806, 20.636], [4.744, 0.151, 18.35], [7.363, 7.055, 18.211], [6.428, 9.568, 19.02], [8.276, 3.28, 20.831], [8.28, 8.529, 20.825], [9.251, 8.607, 16.452], [3.026, 5.767, 22.594], [10.041, 9.312, 18.981], [3.021, 0.513, 22.579], [1.275, 3.282, 20.836], [6.529, 5.764, 22.588], [8.263, 5.072, 18.257], [9.013, 5.635, 16.457], [4.771, 3.277, 20.826], [8.274, 1.809, 22.218], [10.023, 2.957, 22.65], [4.714, 3.452, 18.122], [5.471, 0.318, 16.527], [1.272, 5.809, 20.64], [6.723, 8.996, 13.076], [2.691, 5.157, 13.04], [5.087, 0.351, 14.823], [8.689, 7.443, 13.68], [8.225, 1.559, 13.614], [1.186, 7.468, 15.196], [10.563, 5.238, 14.386], [9.444, -0.043, 15.928], [9.194, 1.709, 15.426], [2.856, 2.962, 13.785], [6.1, 5.833, 14.463], [1.25, 2.655, 14.893], [3.522, 4.181, 15.181], [3.831, 6.773, 15.207], [1.59, 7.29, 17.984], [3.86, 8.388, 15.988], [2.262, 1.183, 16.14], [8.957, 10.07, 14.119], [4.927, 5.151, 15.66], [5.449, 7.604, 13.51]]}, "run_times": ["melt and quench of 2 cells with the learned potential PET-MAD, 64 runs (164 atoms): 2,060 to 5,225 s each on 4 vCPUs (AMD EPYC, Intel Xeon).", "r²SCAN relaxation, 128 runs (164 atoms): 98 to 963 s each on 16 vCPUs (AMD EPYC, Intel Xeon).", "HSE06 single point, 4 runs (164 atoms): 377 to 1,376 s each on 16 vCPUs (AMD EPYC, Intel Xeon)."]}